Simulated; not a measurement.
{"formula": "Ca2AgZn3Ge4", "space_group": "P-4m2", "property": "Bader charges", "method": {"name": "r²SCAN, with Bader's analysis of the density", "program": "our DFT code", "known_error": "In our tests on over 100 crystals, our DFT code's and VASP's mean charges of an element differed by 0.01 e in the median, and by about 0.3 e at most, in perchlorates, where our DFT code's match a calculation with all the electrons."}, "notes": ["Sites are numbered by element in the order of the structure's list, and are given only where an element's atoms differ by 0.05 e or more.", "A Bader charge is not an oxidation state: in a salt it's usually smaller, and in an alloy it also counts how the atoms share the space.", "Our own script averages the atoms' charges, and gives any maximum of the density on a bond between two like atoms of a non-metal or metalloid to those atoms.", "Electrons between the atoms, as in an electride, count as an atom's unless the density has a maximum there."], "structure": {"cell": {"a": 4.245, "c": 10.807}, "sites": [["Ca", "2g", 0, 0.5, 0.2463], ["Ag", "1a", 0, 0, 0], ["Zn", "1b", 0.5, 0.5, 0], ["Zn", "2g", 0, 0.5, 0.6359], ["Ge", "1c", 0.5, 0.5, 0.5], ["Ge", "1d", 0, 0, 0.5], ["Ge", "2g", 0, 0.5, 0.8592]], "relaxed_in": "r²SCAN", "starting_structure": "a calculated one from the Alexandria database"}, "values": {"mean_charges_e": {"Ca": 1.42, "Ag": -0.34, "Zn": 0.04, "Ge": -0.65}, "charges_of_unlike_sites_e": {"Zn1": 0.21, "Zn2": -0.05, "Ge1": -0.5, "Ge2": -0.5, "Ge3": -0.81}, "mean_basin_volumes_Å3": {"Ca": 14.6, "Ag": 20.9, "Zn": 16.7, "Ge": 23.7}}, "ground_state": {"method": "r²SCAN", "program": "our DFT code", "energy_above_hull_meV_per_atom": 40, "magnetic_order": "none"}, "run_times": {"this_property": ["Our DFT code, r²SCAN single point with Bader charges (10 atoms, 432 k-points): 20 s on 4 vCPUs (AMD EPYC)."]}}